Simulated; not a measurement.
{"material": "amorphous SiO₂/largely crystalline HfO₂ with an oxide layer of 50% Ba and 50% Nb", "family": "dipole layers between amorphous silica and largely crystalline hafnia", "design": {"dopant": "Ba", "codopant": "Nb", "share": 50}, "added_cations_1e14_per_cm2": {"Ba": 3.63, "Nb": 3.63}, "method": "Learned potentials made this structure. NEP89 quenched the two films, and PET-MAD relaxed them, and then, with every mass set to 25 u, melted the middle of the stack at 5000 K, held it at 3200 K for 4.5 ps, cooled it to 1400 K in 9 ps and then to 100 K, and relaxed it. r²SCAN at 500 eV (PAW, Γ point, dipole correction) then relaxed it for up to 12 steps, towards 0.12 eV/Å. Atoms tagged 0 stayed where the potentials put them, and those tagged 2 moved as one body. The undoped stacks' and crystalline oxides' values were calculated beforehand in the DFT code, with the same PAW files. A threshold shift is the vacuum step of a blank, which is the same stack with a layer of HfO₂, less this stack's.", "check_against_measurements": "This method missed its check: for six elements, differences between mean shifts were 0.32 V off, where 0.25 was allowed and predicting no change gives 0.44. That supports a large change's direction, and not its size. The other quantities are unchecked. No measured shift was compared for Ba. No measured shift was compared for Nb.", "limits": "There is no silicon channel, gate metal or fixed charge, and the layer was put at the interface by hand. The potentials have no explicit long-range electrostatics. PET-MAD's energies favour large dipoles more than r²SCAN's do, so it probably exaggerates differences between layers. The slab's free faces can set its gap. The melt's height is fixed by an assumed volume for each oxide, which the added thickness mostly repeats.", "note": "This is one small glass. Its step scatters from glass to glass by 0.6 to 1.2 V, depending on the layer, so only the mean of many is a prediction. A state's shares are as the DFT code divides it among the atoms, and another division would give other shares.", "zero_of_the_shifts": "The blank only adds HfO₂ to HfO₂, which should shift nothing, yet its vacuum step lies 0.26 ± 0.05 V from that of the stack with no layer, for an unknown cause. So the zero of these shifts is unsure by about that much, and those from the blank were mostly more negative than the measured ones.", "threshold_shift_of_all_cells_V": {"mean": -0.804, "standard_error": 0.074, "cells": 128, "mean_from_the_stack_with_no_layer": -0.539}, "r2SCAN": {"vacuum_step_hafnia_less_silica_eV": -0.366, "slab_gap_eV": 3.416, "highest_filled_state_shares": {"Si": 0.0, "O": 0.95, "Hf": 0.05, "Ba": 0.0, "Nb": 0.0}, "lowest_empty_state_shares": {"Si": 0.01, "O": 0.3, "Hf": 0.04, "Ba": 0.01, "Nb": 0.64}, "threshold_shift_V": -0.485, "largest_force_left_eV_per_angstrom": 0.112, "dopants": {"Ba": {"effective_coordination_number": 5.1, "oxygen_bond_angstrom": 2.698, "share_of_its_oxygens_on_Si": 0.5, "share_of_its_oxygens_on_Hf": 0.35}, "Nb": {"effective_coordination_number": 4.12, "oxygen_bond_angstrom": 1.876, "share_of_its_oxygens_on_Si": 0.24, "share_of_its_oxygens_on_Hf": 0.47}}, "Si_O_Si_bridges": 43, "oxygens_on_one_Si": 10, "O_O_bonds": 0}, "structure_from_the_learned_potentials": {"cell_angstrom": [10.5, 10.5, 30.0], "elements": "Si O Si O O O O O O Si O O O O Si Si O Si O Si O O O O Si O Si Si O O Si O O Si Si Si O O O Si O Si O O O Si Si Si Si O O O O O O O O O O O Si Si O O Si O O Si O O O O O O O Hf Hf O O Hf O O O Hf O O Hf O Hf O O Hf O Hf O O Hf Hf O O Hf O O Hf O O O O Hf Hf Hf O O O O O Hf O Hf O O O O O O O O Hf Hf O O O Hf Hf Hf O O O O O O Hf Hf O Ba O O Nb Nb Ba O Nb O O O O O O O Ba O O O O Ba Nb", "tags": "0001010000110101000111100111100111110110010100100001100100011101111000111121211111212121212121111122121121212222111221222221121112212212122212221111111111111111111111", "positions_angstrom": [[9.522, 5.212, 6.614], [1.116, 10.161, 7.824], [8.882, 2.516, 6.607], [5.569, 2.016, 15.546], [2.77, 6.05, 5.781], [8.176, 3.197, 12.656], [8.828, 3.955, 5.83], [6.67, 3.954, 9.18], [2.35, 8.626, 5.899], [1.227, 9.735, 6.235], [3.079, 7.266, 13.49], [9.378, 5.553, 12.672], [7.623, 1.512, 6.34], [4.242, 8.381, 10.144], [9.323, 7.994, 6.554], [3.363, 4.45, 9.358], [2.025, 3.406, 5.519], [4.542, 7.228, 9.064], [2.175, 1.933, 7.57], [2.863, 9.212, 10.406], [8.441, 1.108, 10.887], [1.008, 1.802, 9.902], [2.435, 2.513, 12.283], [5.944, 7.46, 8.246], [6.15, 8.318, 6.866], [7.967, 8.619, 13.377], [8.734, 6.078, 11.241], [10.446, 8.18, 9.563], [2.837, 0.085, 9.564], [8.635, 5.38, 7.981], [1.447, 2.0, 6.112], [7.204, 9.341, 10.799], [6.156, 2.271, 11.083], [6.994, 8.366, 12.142], [9.654, 3.926, 12.843], [1.498, 2.902, 11.075], [1.71, 0.561, 5.392], [4.222, 3.11, 9.608], [5.443, 8.464, 12.728], [3.375, 7.465, 6.35], [9.518, 6.581, 5.771], [7.467, 1.872, 11.921], [7.717, 8.217, 6.446], [4.286, 5.761, 9.705], [3.365, 7.484, 7.975], [2.111, 4.739, 6.495], [3.382, 6.268, 17.22], [8.258, 4.146, 8.957], [6.875, 0.624, 7.506], [3.033, 4.495, 7.791], [9.944, 7.774, 8.06], [5.483, 4.252, 13.954], [0.054, 3.366, 11.673], [5.924, 9.937, 6.958], [8.842, 2.826, 8.205], [9.774, 9.567, 10.059], [4.935, 7.755, 5.894], [0.576, 4.932, 6.994], [10.242, 9.147, 5.865], [1.512, 8.313, 10.02], [8.308, 10.236, 9.996], [5.75, 2.695, 9.579], [5.98, 1.523, 8.498], [9.867, 7.064, 10.619], [3.848, 8.612, 13.178], [8.698, 4.704, 10.399], [7.333, 6.844, 11.504], [1.67, 0.915, 8.722], [10.326, 1.927, 6.235], [8.086, 10.448, 8.351], [2.038, 4.249, 10.251], [2.929, 9.422, 12.025], [1.824, 10.262, 16.941], [8.386, 6.317, 17.18], [1.419, 4.585, 24.604], [1.5, 10.256, 19.156], [8.424, 6.03, 23.074], [6.531, 9.066, 18.963], [4.868, 8.812, 20.766], [10.388, 7.463, 20.451], [10.116, 0.757, 18.993], [6.694, 1.058, 18.92], [6.667, 2.194, 22.598], [10.043, 2.151, 20.512], [1.413, 2.142, 24.541], [6.595, 3.848, 18.863], [3.168, 3.437, 24.18], [1.509, 6.331, 20.965], [6.669, 3.444, 24.184], [3.066, 3.95, 18.874], [4.922, 9.836, 24.6], [3.0, 2.542, 20.408], [10.166, 7.437, 22.583], [3.168, 7.688, 20.494], [8.46, 6.235, 20.84], [1.389, 1.067, 20.932], [8.262, 10.215, 19.117], [4.92, 10.306, 19.304], [6.672, 10.164, 22.787], [8.425, 9.842, 24.598], [6.648, 2.43, 20.417], [3.172, 4.908, 22.788], [3.442, 6.535, 18.83], [6.653, 7.689, 20.468], [10.169, 10.163, 22.777], [0.996, 3.124, 16.64], [3.167, 2.187, 22.593], [3.238, 9.085, 18.771], [4.922, 0.779, 23.078], [10.172, 8.691, 24.166], [1.42, 0.776, 23.066], [10.161, 2.191, 22.587], [1.482, 8.894, 20.711], [9.472, 3.801, 17.906], [0.276, 8.533, 18.639], [8.42, 2.149, 24.55], [4.922, 6.027, 23.077], [4.63, 5.25, 17.032], [3.174, 8.69, 24.171], [6.682, 7.442, 22.592], [3.176, 7.436, 22.588], [3.174, 10.16, 22.78], [4.916, 4.588, 24.608], [8.609, 9.21, 17.285], [4.872, 10.324, 17.115], [1.422, 7.394, 24.536], [3.756, 7.612, 16.398], [1.108, 4.417, 18.243], [8.243, 5.113, 19.068], [8.432, 7.398, 24.549], [6.671, 4.915, 22.795], [10.489, 7.702, 15.658], [8.42, 0.783, 23.072], [1.421, 6.022, 23.07], [4.909, 4.97, 19.246], [4.915, 2.145, 24.554], [4.842, 3.499, 20.661], [4.927, 7.395, 24.547], [8.421, 4.592, 24.605], [10.171, 4.909, 22.784], [4.876, 6.248, 20.944], [6.677, 8.692, 24.176], [10.168, 3.438, 24.176], [1.423, 9.836, 24.591], [0.593, 7.774, 13.256], [10.303, 3.698, 14.296], [8.516, 3.497, 20.436], [9.626, 3.104, 16.103], [9.704, 7.663, 17.253], [2.914, 3.361, 14.572], [1.935, 5.683, 16.863], [3.401, 9.497, 16.462], [6.926, 1.258, 13.311], [10.286, 6.064, 18.843], [7.869, 3.996, 15.497], [1.004, 3.445, 20.054], [8.593, 8.705, 20.387], [3.144, 1.097, 19.076], [3.793, 9.6, 14.538], [6.39, 6.271, 15.49], [8.949, 1.485, 15.905], [5.007, 1.024, 20.938], [8.316, 0.955, 20.934], [6.546, 6.331, 19.02], [7.029, 10.17, 15.392], [6.614, 2.955, 14.484]]}, "structure_after_r2SCAN": {"cell_angstrom": [10.5, 10.5, 30.0], "elements": "Si O Si O O O O O O Si O O O O Si Si O Si O Si O O O O Si O Si Si O O Si O O Si Si Si O O O Si O Si O O O Si Si Si Si O O O O O O O O O O O Si Si O O Si O O Si O O O O O O O Hf Hf O O Hf O O O Hf O O Hf O Hf O O Hf O Hf O O Hf Hf O O Hf O O Hf O O O O Hf Hf Hf O O O O O Hf O Hf O O O O O O O O Hf Hf O O O Hf Hf Hf O O O O O O Hf Hf O Ba O O Nb Nb Ba O Nb O O O O O O O Ba O O O O Ba Nb", "tags": "0001010000110101000111100111100111110110010100100001100100011101111000111121211111212121212121111122121121212222111221222221121112212212122212221111111111111111111111", "positions_angstrom": [[9.522, 5.212, 6.614], [1.116, 10.161, 7.824], [8.882, 2.516, 6.607], [5.429, 1.607, 15.433], [2.77, 6.05, 5.781], [8.2, 3.079, 12.637], [8.828, 3.955, 5.83], [6.67, 3.954, 9.18], [2.35, 8.626, 5.899], [1.227, 9.735, 6.235], [3.11, 7.015, 13.02], [9.354, 5.472, 12.671], [7.623, 1.512, 6.34], [4.272, 8.418, 10.098], [9.323, 7.994, 6.554], [3.366, 4.449, 9.362], [2.025, 3.406, 5.519], [4.542, 7.228, 9.064], [2.175, 1.933, 7.57], [2.883, 9.223, 10.378], [8.462, 1.063, 10.836], [0.95, 1.796, 9.854], [2.472, 2.334, 12.153], [5.944, 7.46, 8.246], [6.15, 8.318, 6.866], [8.093, 8.433, 13.184], [8.79, 6.002, 11.213], [10.473, 8.144, 9.56], [2.842, 0.107, 9.56], [8.635, 5.38, 7.981], [1.447, 2.0, 6.112], [7.225, 9.267, 10.703], [6.173, 2.233, 11.065], [7.055, 8.236, 11.996], [9.648, 3.842, 12.829], [1.506, 2.857, 11.035], [1.71, 0.561, 5.392], [4.232, 3.114, 9.597], [5.523, 8.32, 12.583], [3.375, 7.465, 6.35], [9.518, 6.581, 5.771], [7.483, 1.796, 11.884], [7.717, 8.217, 6.446], [4.277, 5.769, 9.708], [3.365, 7.484, 7.975], [2.111, 4.739, 6.495], [3.56, 5.599, 16.913], [8.258, 4.146, 8.957], [6.875, 0.624, 7.506], [3.033, 4.495, 7.791], [9.944, 7.774, 8.06], [5.594, 3.932, 13.926], [0.102, 3.344, 11.681], [5.924, 9.937, 6.958], [8.842, 2.826, 8.205], [9.798, 9.521, 10.059], [4.935, 7.755, 5.894], [0.576, 4.932, 6.994], [10.242, 9.147, 5.865], [1.542, 8.306, 9.991], [8.336, 10.194, 9.967], [5.756, 2.691, 9.582], [5.98, 1.523, 8.498], [9.937, 6.99, 10.604], [3.91, 8.369, 12.969], [8.78, 4.625, 10.382], [7.358, 6.734, 11.327], [1.67, 0.915, 8.722], [10.326, 1.927, 6.235], [8.086, 10.448, 8.351], [2.04, 4.228, 10.243], [2.99, 9.397, 11.99], [1.917, 9.637, 16.728], [8.666, 5.629, 16.925], [1.605, 3.867, 24.289], [1.656, 9.6, 18.891], [8.61, 5.312, 22.759], [6.728, 8.369, 18.669], [5.042, 8.105, 20.449], [10.578, 6.779, 20.164], [10.288, 0.096, 18.686], [6.911, 0.362, 18.602], [6.853, 1.476, 22.283], [10.21, 1.498, 20.197], [1.598, 1.423, 24.226], [6.787, 3.16, 18.589], [3.354, 2.719, 23.865], [1.702, 5.625, 20.652], [6.855, 2.726, 23.869], [3.264, 3.235, 18.563], [5.108, 9.117, 24.286], [3.188, 1.844, 20.117], [10.352, 6.719, 22.268], [3.343, 6.985, 20.195], [8.625, 5.535, 20.526], [1.556, 0.373, 20.62], [8.469, 9.506, 18.827], [5.117, 9.611, 19.016], [6.858, 9.446, 22.472], [8.611, 9.124, 24.283], [6.834, 1.727, 20.122], [3.358, 4.19, 22.474], [3.579, 5.835, 18.524], [6.826, 6.978, 20.153], [10.355, 9.445, 22.462], [1.12, 2.489, 16.403], [3.353, 1.469, 22.278], [3.394, 8.388, 18.451], [5.108, 0.06, 22.763], [10.358, 7.973, 23.852], [1.606, 0.057, 22.751], [10.347, 1.473, 22.272], [1.672, 8.189, 20.42], [9.693, 3.076, 17.793], [0.389, 7.922, 18.39], [8.606, 1.431, 24.235], [5.108, 5.308, 22.762], [4.822, 4.597, 16.745], [3.359, 7.971, 23.856], [6.868, 6.724, 22.277], [3.362, 6.717, 22.273], [3.36, 9.442, 22.465], [5.102, 3.869, 24.294], [8.754, 8.534, 16.928], [5.038, 9.671, 16.873], [1.608, 6.676, 24.221], [3.902, 6.954, 16.091], [1.311, 3.766, 18.013], [8.42, 4.421, 18.792], [8.618, 6.68, 24.234], [6.857, 4.197, 22.48], [10.788, 7.053, 15.42], [8.606, 0.064, 22.757], [1.607, 5.303, 22.755], [5.087, 4.262, 18.938], [5.101, 1.426, 24.239], [5.024, 2.794, 20.356], [5.113, 6.677, 24.232], [8.607, 3.874, 24.29], [10.357, 4.19, 22.469], [5.069, 5.54, 20.616], [6.863, 7.974, 23.862], [10.353, 2.72, 23.861], [1.609, 9.117, 24.276], [0.682, 7.768, 13.09], [10.274, 3.547, 14.275], [8.67, 2.814, 20.2], [9.747, 2.553, 15.908], [9.919, 7.027, 16.968], [3.042, 2.94, 14.522], [2.152, 4.945, 16.529], [3.507, 8.851, 16.318], [6.971, 1.031, 13.202], [10.527, 5.415, 18.559], [7.889, 3.4, 15.617], [1.225, 2.763, 19.804], [8.765, 7.996, 20.099], [3.34, 0.395, 18.801], [3.841, 9.146, 14.43], [6.601, 5.883, 15.477], [9.151, 0.937, 15.505], [5.217, 0.321, 20.632], [8.514, 0.25, 20.617], [6.72, 5.654, 18.656], [7.117, 9.784, 15.215], [6.59, 2.564, 14.507]]}, "run_times": ["melt and quench of 2 cells with the learned potential PET-MAD, 64 runs (166 atoms): 2,887 to 5,037 s each on 4 vCPUs (AMD EPYC, Intel Xeon).", "r²SCAN relaxation, 128 runs (166 atoms): 111 to 1,310 s each on 16 vCPUs (AMD EPYC, Intel Xeon).", "HSE06 single point, 4 runs (166 atoms): 377 to 458 s each on 16 vCPUs (AMD EPYC)."]}